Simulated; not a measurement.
{"subject": "Segregation of O to the coincidence interface of Cu(111) with Al-terminated α-Al2O3(0001)", "series": ["Guests at the coincidence interface of Cu(111) with Al-terminated α-Al2O3(0001), in which the guest changes", "O at the interfaces of Cu (fcc), in which the other material or the faces that meet changes"], "method": "Plane-wave PAW r²SCAN, at a cutoff of 540 eV, with no spin–orbit coupling, zero-point energy or entropy. The periodic cell has 175 sites and one guest for every 0.72 nm² of the interface, 9.1 Å from its images. Its size is fixed, and its second interface, whose atoms are held, is 15.0 Å away across the Cu. The learned potential PET-MAD proposed forms at the interface from 64 starts. r²SCAN relaxed 7 of those forms, mostly the likeliest to be lowest. The perfect crystal, in a cell of 108 sites, was searched likewise. The starts had the guest both on sites and in holes, and an atom that it replaces goes to the perfect crystal. A guest beside a vacancy wasn't tried, and a large one may lie lower there. Nor was it tried on the sites of the Al2O3 or inside that, where it may lie lower. Relaxations ran to 0.015 eV/Å, looser than the program's default, on 6 k-points with a Gaussian smearing of 0.25 eV. Each energy is a single point on 33 k-points, at a smearing of 0.15 eV, with a search for lower electronic states, extrapolated to no smearing. In those the program solves a few k-points and interpolates to the rest, which isn't its default, and the search's trials take a coarser mesh. The other cells' meshes are about as dense. The other methods are such single points on r²SCAN's lowest structures, scaled to their own volume of Cu: PBEsol (510 eV, lengths × 0.9964) and RPBE (510 eV, lengths × 1.0269). Neighbours are an element's atoms up to 1.25 times as far as its nearest. A segregation energy is a form's energy less that of the guest's lowest form in the perfect crystal, so a negative one means that the interface binds it. Whether the guest would dissolve or precipitate isn't tested.", "known_errors": "In our tests on 6 cases at interfaces, twice the area moved the lowest segregation energy by 0.04 eV on average (8% of the mean size, and at most 0.11 eV), and the change in the work of separation by 0.07 eV on average (8% of the mean size, and at most 0.18 eV). Harder searches on other potentials found a form over 0.05 eV lower, in the bulk or at the interface, in none of 20 random cases, and on the faces in 4 of 20. None of those tests had a compound wire or SiO2. ", "lab_check": "Too few measurements could be compared to pass or fail our segregation energies at interfaces. Against the only one, a loosely measured enthalpy at Al's interface with Al₂O₃, r²SCAN bound the guest too weakly, by 57% of the measured size.", "clean_interface": {"method": "r²SCAN", "surface_cells_of_wire_and_partner": [13, 4], "angle_between_their_shortest_lattice_vectors_deg": 13.9, "wire_strain_percent": 0, "partner_principal_strains_percent": [-4.2, -4.2], "wire_thickness_A": 15.0, "partner_thickness_A": 10.1, "wire_atoms_in_a_full_layer": 13, "wire_atoms_added_at_the_interface": 4, "wires_outer_layers": [{"atoms": 4, "spacing_from_the_partners_first_layer_A": 0.79}, {"atoms": 13, "spacing_from_the_partners_first_layer_A": 2.64}], "pairs_across_the_interface": {"Cu-Al": {"shortest_A": 2.63, "within_3.04_A": {"pairs_per_nm2": 30.6, "mean_A": 2.77}}, "Cu-O": {"shortest_A": 2.0, "within_2.38_A": {"pairs_per_nm2": 16.7, "mean_A": 2.08}}}, "work_of_separation_J_m2": 1.68, "parted_face": "The faces keep the interface's own arrangement or number of atoms, so they aren't both perfect.", "work_of_adhesion_against_a_perfect_face_J_m2": 1.05, "work_of_parting_one_layer_within_the_wire_J_m2": 2.94, "found_by": "learned potentials' searches over translations and the number of the wire's atoms, with the lowest forms relaxed in r²SCAN. The orientation and termination were chosen, and the interface was kept sharp.", "works_between_the_materials": "They're of this form in a slab with the oxide's far face bare, since a second interface raises them."}, "in_the_perfect_crystal": [{"form": "interstitial", "r²SCAN": {"nearest_site_of_the_clean_cell_A": 1.79, "guest_to_neighbours_A": {"Cu": [1.96, 1.96, 1.96, 1.96, 1.97, 1.97]}, "guest_Voronoi_volume_A3": 7.6, "largest_move_of_the_host_A": 0.18, "guest_Bader_charge_e": -1.17}}, {"form": "in place of Cu", "r²SCAN": {"site_without_the_guest": {"neighbours": "12 Cu at a mean 2.53 Å", "Voronoi_volume_A3": 11.4}, "guest_off_that_site_A": 0.98, "guest_to_neighbours_A": {"Cu": [2.0, 2.0, 2.0, 2.01]}, "guest_Voronoi_volume_A3": 10.8, "largest_move_of_the_host_A": 0.07, "guest_Bader_charge_e": -1.06, "above_the_lowest_eV": 0.28}}], "at_the_interface": [{"form": "interstitial, 0.5 Å from the plane", "such_places_per_nm2": 1.39, "r²SCAN": {"nearest_site_of_the_clean_cell_A": 1.56, "guest_to_neighbours_A": {"Al": [1.74], "Cu": [1.94, 1.94, 1.94]}, "guest_Voronoi_volume_A3": 10.1, "largest_move_of_the_host_A": 0.23, "guest_Bader_charge_e": -1.37, "segregation_energy_eV": -2.83}}, {"form": "off its site, 0.5 Å from the plane, with one Cu site left empty 2.6 Å away", "such_places_per_nm2": 4.17, "r²SCAN": {"site_without_the_guest": {"neighbours": "3 O at a mean 2.09 Å, 3 Cu at a mean 2.42 Å and 4 Al at a mean 2.76 Å", "Voronoi_volume_A3": 11.8}, "guest_off_that_site_A": 2.58, "guest_to_neighbours_A": {"Al": [1.75], "Cu": [1.9, 1.92, 1.96]}, "guest_Voronoi_volume_A3": 10.4, "largest_move_of_the_host_A": 0.32, "guest_Bader_charge_e": -1.35, "segregation_energy_eV": -2.71}}, {"form": "interstitial, 0.5 Å from the plane", "such_places_per_nm2": 4.17, "r²SCAN": {"nearest_site_of_the_clean_cell_A": 1.56, "guest_to_neighbours_A": {"Al": [1.75], "Cu": [1.91, 1.98, 1.98]}, "guest_Voronoi_volume_A3": 10.6, "largest_move_of_the_host_A": 0.36, "guest_Bader_charge_e": -1.35, "segregation_energy_eV": -2.68}}, {"form": "interstitial, 0.4 Å from the plane", "such_places_per_nm2": 4.17, "r²SCAN": {"nearest_site_of_the_clean_cell_A": 1.6, "guest_to_neighbours_A": {"Al": [1.78], "Cu": [1.91, 1.97, 2.09]}, "guest_Voronoi_volume_A3": 9.9, "largest_move_of_the_host_A": 0.32, "guest_Bader_charge_e": -1.35, "segregation_energy_eV": -2.52}}, {"form": "off its site, 0.5 Å from the plane, with one Cu site (the tightest) left empty 2.6 Å away", "such_places_per_nm2": 1.39, "r²SCAN": {"site_without_the_guest": {"neighbours": "3 O at a mean 2.07 Å, 3 Cu at a mean 2.39 Å and 4 Al at a mean 2.75 Å", "Voronoi_volume_A3": 11.4}, "guest_off_that_site_A": 2.56, "guest_to_neighbours_A": {"Al": [1.76], "Cu": [1.9, 1.92, 2.0]}, "guest_Voronoi_volume_A3": 10.8, "largest_move_of_the_host_A": 0.33, "guest_Bader_charge_e": -1.33, "segregation_energy_eV": -2.44}}, {"form": "in place of Cu, 2.1 Å from the plane (the roomiest site)", "such_places_per_nm2": 1.39, "r²SCAN": {"site_without_the_guest": {"neighbours": "9 Cu at a mean 2.55 Å", "Voronoi_volume_A3": 14.7}, "guest_off_that_site_A": 0.69, "guest_to_neighbours_A": {"Cu": [2.11, 2.11, 2.11, 2.12, 2.12, 2.13]}, "guest_Voronoi_volume_A3": 11.0, "largest_move_of_the_host_A": 0.54, "guest_Bader_charge_e": -1.09, "segregation_energy_eV": -0.14}}], "lowest_form": {"segregation_energy_eV": {"r²SCAN": -2.83, "PBEsol": -2.58, "RPBE": -2.77}, "agreement": "The methods agree on the sign. In r²SCAN, PBEsol and RPBE the interface binds the guest. They span 0.25 eV, or 9% of the largest."}, "cohesion": {"method": "The cell is parted between its two materials by 13 Å of vacuum, with a dipole correction, and relaxed. The change in the work of separation is the guest's energy on the faces less that in its lowest form at the interface (Rice and Wang's measure), so a positive one strengthens it and a negative one embrittles it. This is ideal brittle parting, with no plasticity, and it matters only as far as the guest gathers there. r²SCAN relaxed 7 of the potential's forms on the faces. Places that would also send a loosely bound Cu atom of the face to the perfect crystal aren't counted. The two materials stay joined at the cell's second interface.", "lab_check": "This sort missed its lab check, of the sign of a guest's effect on adhesion. With the guest in the lowest form that counted on either face, r²SCAN (in some cases r²SCAN+rVV10) had the right sign in 12 of 13 cases where it lowers a measured adhesion, and in 6 of 11 where it raises one (3 of 11 before we found values on oxides' faces unsound, and stopped counting them). With the guest kept on the wire's face those were 9 of 13 and 9 of 11. Most of the measurements are loose, and a bare face can be far more reactive than a real one.", "doubts": ["Some of these results are doubtful; see the notes after them."], "with_the_guest_on_the_face_of_the_wire": {"form": "added, 1.1 Å beyond the outermost plane of the face of Cu, which is only of adatoms", "r²SCAN": {"guest_to_neighbours_A": {"Cu": [1.86, 1.86, 1.87]}, "largest_move_of_the_host_A": 0.14, "guest_Bader_charge_e": -1.03, "change_in_work_function_eV": 0.74, "segregation_energy_eV": -2.54}}, "with_the_guest_on_the_face_of_the_other_material": {"form": "added, 1.2 Å beyond the outermost plane of the face of Al2O3", "r²SCAN": {"guest_to_neighbours_A": {"O": [1.53], "Al": [1.78]}, "largest_move_of_the_host_A": 0.32, "guest_Bader_charge_e": -0.71, "change_in_work_function_eV": 0.33, "segregation_energy_eV": 0.63}, "change_in_work_of_separation_eV_per_guest": {"r²SCAN": 3.47, "PBEsol": 2.95, "RPBE": 3.29}}, "notes_on_the_results": {"doubts": ["Relaxed again without the guest, the host of the form on the Cu ends in another form, 0.32 eV below the clean parted cell in r²SCAN. The guest's energies there count from that host. If it takes that form only once the guest has gone, they're too high by as much.", "So its faces are metastable, and the value of a guest that disturbs them is unsure by up to about 0.6 eV."]}}, "structure": {"about": "The lowest form at the interface, relaxed in r²SCAN, in Å, from the guest outwards. The interface is normal to z.", "cell": [[8.849, 2.19, 0.0], [-6.321, 6.569, 0.0], [0.0, 0.0, 25.072]], "atoms": "O 0.00 0.00 0.00; Al 0.00 0.01 1.74; Cu 1.39 0.73 -1.13; Cu -1.33 0.84 -1.13; Cu -0.07 -1.57 -1.13; O -0.50 -1.54 2.30; O -1.08 1.22 2.30; O 1.59 0.34 2.30; Cu -1.86 -2.07 0.76; Cu 2.74 -0.58 0.76; Cu -0.86 2.67 0.76; Cu 0.06 2.97 -1.30; Cu 2.54 -1.55 -1.30; Cu -2.61 -1.44 -1.30; Cu 0.02 1.45 -3.22; Cu 1.25 -0.75 -3.22; Cu -1.27 -0.71 -3.22; O -2.83 -0.76 2.22; O 2.09 -2.06 2.22; O 0.75 2.85 2.22; Cu -2.56 2.94 -1.00; Cu 3.83 0.73 -1.01; Cu -1.28 -3.69 -1.00; Cu 2.53 2.93 -1.14; Cu -3.81 0.72 -1.14; Cu 1.27 -3.67 -1.15; Al 0.65 -2.55 3.22; Al -2.53 0.73 3.22; Al 1.90 1.84 3.22; Cu 2.53 1.45 -3.17; Cu -2.53 1.46 -3.17; Cu -0.01 -2.92 -3.17; Al -1.88 -1.83 3.57; Al 2.54 -0.71 3.57; Al -0.64 2.56 3.57; O -2.31 -3.24 2.35; O 3.97 -0.38 2.35; O -1.65 3.64 2.35; O -3.65 1.78 2.27; O -1.54 -0.29 4.47; O 1.03 -1.18 4.47; O 0.52 1.49 4.47; Al -4.40 -1.08 1.59; Al 3.15 -3.27 1.59; Al 1.27 4.37 1.59; Cu -1.30 3.67 -3.17; Cu 3.83 -0.72 -3.17; Cu -2.53 -2.97 -3.17; Cu 1.29 3.65 -3.24; Cu 2.51 -2.95 -3.24; Cu -3.81 -0.71 -3.24; Cu 0.00 0.00 -5.26; Cu -5.05 1.46 0.77; Cu 5.05 -1.47 -0.88; Al 0.00 0.01 5.39; O -0.73 -2.89 4.49; O -2.14 2.09 4.49; O 2.88 0.82 4.49; Cu 2.53 -0.01 -5.24; Cu -1.26 2.20 -5.24; Cu -1.28 -2.19 -5.24; Cu 1.27 2.19 -5.27; Cu 1.26 -2.19 -5.27; Cu -2.53 0.01 -5.27; O -5.48 0.10 2.27; O 1.63 -3.57 4.47; O -3.90 0.39 4.47; O 2.29 3.20 4.47; O 3.68 -1.78 4.50; Cu -5.06 1.46 -3.22; Al 5.06 -1.45 3.28; Al -5.05 1.47 3.56; Al 0.63 -2.55 5.83; Al -2.53 0.74 5.83; Al 1.90 1.83 5.83; Cu 3.79 -2.19 -5.24; O -0.41 -1.36 6.69; Cu -3.79 2.18 -5.26; O -0.97 1.05 6.69; O 1.39 0.33 6.69; O -6.03 2.52 2.27; Al -1.26 -4.37 5.40; Al -4.42 -1.09 5.40; Al 3.16 -3.28 5.40; O 5.47 -0.09 4.50; Cu 5.06 0.00 -5.24; Cu -5.07 0.00 -5.26; O -3.03 -0.76 6.69; O 2.19 -2.24 6.69; O 0.86 3.02 6.69; Cu -0.01 -1.46 -7.30; Cu 1.27 0.73 -7.30; Cu -1.26 0.74 -7.30; O -2.23 -3.34 6.71; O 4.02 -0.26 6.71; O -1.77 3.62 6.71; O -3.57 1.93 6.70; Cu -2.53 -1.46 -7.30; Cu 2.53 -1.46 -7.30; Cu 0.00 2.93 -7.30; Al 5.06 -1.45 5.86; O 6.04 -2.49 4.50; Al 0.00 0.01 7.95; Al -1.89 -1.82 7.73; Al 2.53 -0.72 7.73; Al -0.63 2.56 7.73; Cu -1.26 -3.64 -7.31; Cu -2.52 2.92 -7.31; Cu 3.79 0.73 -7.31; Cu 1.26 -3.65 -7.31; Cu -3.79 0.74 -7.31; Cu 2.53 2.92 -7.31; Cu 6.32 -2.20 -5.24; Cu -6.32 2.20 -5.26; O -5.39 -0.05 6.70; Cu 5.06 -1.46 -7.29; O -1.43 -0.44 8.88; O 1.12 -1.01 8.88; O 0.33 1.48 8.88; Al -4.41 -1.08 7.97; Al 3.16 -3.27 7.97; Al -5.05 1.47 7.74; O -0.94 -2.91 8.92; O -2.05 2.29 8.92; O 3.01 0.65 8.92; Cu 0.01 1.47 -9.35; Cu -1.27 -0.73 -9.35; Cu 1.27 -0.73 -9.35; O -6.19 2.52 6.70; O -3.30 -2.10 8.90; O 3.49 -1.80 8.90; O -0.17 3.93 8.90; O -4.08 0.40 8.90; Al 0.63 -2.53 9.44; Al -2.51 0.74 9.44; Al 1.89 1.82 9.44; Cu 0.00 -2.91 -9.37; Cu -2.52 1.46 -9.37; Cu 2.53 1.45 -9.37; Cu -3.80 -0.72 -9.35; Cu 2.53 -2.93 -9.35; Cu 1.28 3.65 -9.35; Cu -2.53 -2.92 -9.36; Cu -1.26 3.66 -9.36; Cu 3.80 -0.73 -9.36; O -4.61 2.85 8.90; Cu -5.05 1.46 -9.38; Al 5.06 -1.45 9.45; O -6.47 1.16 8.90; Al -7.58 2.19 7.97; Cu 0.00 0.01 -11.35; Cu -2.53 -0.02 -11.40; Cu 1.29 -2.18 -11.40; Cu 1.25 2.22 -11.40; Cu -1.29 -2.18 -11.43; Cu -1.25 2.22 -11.43; Cu 2.55 -0.02 -11.43; Cu 0.05 -1.44 11.72; Cu -1.27 0.69 11.72; Cu 1.24 0.77 11.72; Cu -2.56 -1.46 11.51; Cu 2.56 -1.48 11.51; Cu 0.02 2.97 11.51; Cu -1.25 -3.59 11.51; Cu -2.49 2.89 11.51; Cu 3.74 0.72 11.51; Cu 3.77 -2.22 -11.39; Cu -3.77 2.19 -11.42; Cu 1.29 -3.64 11.66; Cu -3.80 0.72 11.66; Cu 2.52 2.95 11.66; Cu 5.04 0.05 -11.39; Cu -5.07 0.00 -11.42; Cu 5.06 -1.45 11.84; Cu -6.31 2.21 -11.42; Cu 6.37 -2.19 -11.39"}, "run_times": ["relaxations with the learned potential PET-MAD, which propose the guest's sites, 3 runs (108 to 175 atoms): 90 to 873 s each on 16 vCPUs (AMD EPYC, Intel Xeon).", "r²SCAN relaxation, 5 runs (108 to 175 atoms): 102 to 287 s each on 8 vCPUs (AMD EPYC).", "r²SCAN single point, with a search for lower electronic states, in the DFT code, 12 runs (108 to 176 atoms): 39 to 92 s each on one H200.", "PBEsol stresses of the perfect crystal, for its lattice, in the DFT code (1 atoms): 4 s on 16 vCPUs (AMD EPYC).", "PBEsol single point, with a search for lower electronic states, in the DFT code, 8 runs (108 to 176 atoms): 24 to 65 s each on one H200.", "RPBE stresses of the perfect crystal, for its lattice, in the DFT code (1 atoms): 5 s on 16 vCPUs (AMD EPYC).", "RPBE single point, with a search for lower electronic states, in the DFT code, 6 runs (108 to 176 atoms): 30 to 58 s each on one H200.", "r²SCAN relaxation, 14 runs (174 to 176 atoms): 151 to 1,201 s each on 16 vCPUs (AMD EPYC, Intel Xeon).", "r²SCAN relaxation, 7 runs (175 to 176 atoms): 13 to 23 s each on one H200.", "r²SCAN single point, with a search for lower electronic states, in the DFT code (175 atoms): 1,011 s on 16 vCPUs (AMD EPYC).", "r²SCAN relaxation, 4 runs (174 to 176 atoms): 15 to 36 s each on one H100.", "r²SCAN single point, with a search for lower electronic states, in the DFT code, in which at least one calculation stopped for want of memory, 2 runs: 357 to 503 s each on 16 vCPUs (Intel Xeon).", "r²SCAN single point, with a search for lower electronic states, in the DFT code, 2 runs (175 to 176 atoms): 653 to 2,004 s each on 32 vCPUs (AMD EPYC).", "r²SCAN single point, with a search for lower electronic states, in the DFT code (175 atoms): 101 s on one H100.", "PBEsol single point, with a search for lower electronic states, in the DFT code, 2 runs (175 to 176 atoms): 52 to 54 s each on one H100.", "PBEsol single point, with a search for lower electronic states, in the DFT code, in which at least one calculation stopped for want of memory: 578 s on 16 vCPUs (Intel Xeon).", "RPBE single point, with a search for lower electronic states, in the DFT code, in which at least one calculation stopped for want of memory: 267 s on 16 vCPUs (Intel Xeon).", "RPBE single point, with a search for lower electronic states, in the DFT code (176 atoms): 943 s on 32 vCPUs (Intel Xeon).", "RPBE single point, with a search for lower electronic states, in the DFT code, 3 runs (175 atoms): 57 to 60 s each on one H100."]}